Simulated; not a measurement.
{"property": "core-level binding energies and their shifts (XPS)", "surface": "Ru(0001), with a quarter layer of O in hcp hollows (2×2)", "species": "butanal (butanal), adsorbed whole. 1 of its C is bonded to 1 Ru of the surface; its O is bonded to 2 Ru of the surface; 1 of its H is bonded to 1 Ru of the surface.", "structure_from": "r²SCAN+rVV10 in our DFT code relaxed it, after a search with a learned potential. It's the lowest structure found in which the adsorbate stays whole, and its reactions, which may lead lower, weren't searched for. In that functional it lies at -1.43 eV from the clean slab and the free adsorbate.", "series": ["Core levels after adsorption of aldehydes and ketones on Ru(0001), with a quarter layer of O in hcp hollows (2×2), changing the groups on the carbonyl", "Core levels after adsorption of butanal on metals with adsorbed O, changing the metal, with its usual cover of O", "Core levels after adsorption of butanal on the metals, nitrides and oxides that meet in selective deposition, changing the surface", "Core levels after adsorption of butanal on Ru(0001), changing how the surface is ended"], "slab": "The slab was cut from the bulk crystal, with 4 atomic layers. The lowest 2 are held at the bulk's places. Here its cell has 64 Ru, 5 O, 4 C and 8 H in all, on 1.01 nm², which makes 0.99 of the added species per nm².", "definition": "A binding energy is the energy that takes one electron out of that atom's core shell, with the other electrons relaxed and the nuclei held, as in the main line of an X-ray photoelectron spectrum (XPS). It counts from the Fermi level. For a shift from a gas, the clean face's work function is added. A shift is this line less the other, so that a positive one is a higher binding energy. Its initial-state part is the change in the depth of the shell's Kohn–Sham level without a hole, and its final-state part is the rest, which is negative where the hole is better screened. Satellites, multiplets and vibrations are left out.", "method": "Plane-wave PAW DFT in VASP 6.6.1, in r²SCAN, RPBE and PBEsol, all on that one structure, with a cutoff of 450 eV, real-space projectors, Gaussian smearing of 0.15 eV, a shifted 3×3 mesh, and the Coulomb kernel cut off across the vacuum. The PAW files are Ru, O, C and H. Each energy is the difference of two self-consistent total energies, with and without the hole (ΔSCF). The hole is spherical and has no spin, and the rest of the core is frozen. The runs have no spin. The electron goes to the Fermi level. Our own classical correction, for a charge and its mirror image with the calculated dipole, takes out the repulsion of the hole's periodic images. Charges are Bader's, from critic2, and count the hole's own. They're only a rough guide to a shift, since a hole makes its atom's basin swell, and the border between two atoms of one element moves easily. So a species' gain of Bader electrons overstates what the hole draws from the slab, most of all where its atom is bonded to the surface. A bond here is a distance within about 0.4 Å of the sum of two covalent radii.", "scale": "The calculation gives only differences, so each functional is made to match one measured line of each element, which no shift depends on: O 1s at 539.9 eV in H2O gas (as given by Ozaki et al., 2016); C 1s at 290.84 eV in CH4 gas (as given by Wang and Chong, 2025); Ru 3d5/2 at 280 eV from the Fermi level in ruthenium (as given by the X-Ray Data Booklet).", "known_errors": "Our lab check was on faces of metals, clean and with atoms or small molecules. r²SCAN missed 19 measured shifts of the substrate's own top atoms by 0.07 eV on average, or 20% of their mean size (RPBE by 0.06 eV and PBEsol by 0.06 eV), and by 0.1 at most, and had the right sign in 15 of the 15 of 0.2 eV or more. It missed 34 binding energies by 0.20 eV on average, or 0.05% (RPBE by 0.26 eV and PBEsol by 0.27 eV), and by 0.7 at most. In a change of those from one species or surface to another it missed by 0.29 eV, or 23% of the changes' mean size. That met our own marks. It had no case like this one, with such a species on this sort of substrate, so these values' errors may be larger. On the molecules by which we chose the PAW files, r²SCAN's shifts differed on average from those of all-electron PySCF, whose whole core relaxes, by 0.03 eV for O (2%; 8 molecules; 0.05 eV in the final-state part alone), 0.05 eV for C (1%; 10 molecules; 0.03 eV in the final-state part alone) and 0.34 eV for Ru (5%; 3 molecules; 0.07 eV in the final-state part alone). In tests on Al, Cu or Ru, a line moved by 0.02 eV on average and 0.07 at most with the holes twice as far apart, at the same coverage (6 holes, in PBEsol); by 0.01 eV on average and 0.02 at most with a finer k-mesh (6 holes, in PBEsol); by 0.04 eV on average and 0.14 at most with a cutoff of 600 eV and exact projectors (6 holes, in r²SCAN). At the top of a tall species the holes' distance moved one by 0.11 eV. No thicker slab of a metal was tested. No shift of a surface species from a free molecule was checked against measurements, and such a one also has the error of the face's vacuum level. The lines are for this coverage, and include the field of the species in the other cells. In three PBEsol tests outside metals, a quarter of the coverage moved a line by 0.14 to 0.37 eV, or 14 to 27% of the species' change to the vacuum level. A line also depends on its structure: bonds 0.02 Å shorter moved one molecule's Hf 4f by 0.22 eV.", "substrate": {"about": "Its own lines are of a hole in a supercell of 96 atoms of the bulk crystal, at the slab's calculated lattice. The scales' crystals have lattices of their own, so even a pure metal's line can differ a little from the one that sets its scale.", "binding_energy_eV": {"Ru 3d5/2": {"r²SCAN": 279.99, "RPBE": 280.0, "PBEsol": 279.99}}, "clean_face's_work_function_eV": {"r²SCAN": 5.21, "RPBE": 5.02, "PBEsol": 5.3}, "work_function_with_the_species_in_r²SCAN_eV": 4.62}, "lines": [{"line": "O 1s", "atom": "O1", "which_is": "O in butanal, bonded to C, and to 2 Ru of the surface", "atoms_like_it_with_itself": 1, "bond_lengths_ang": {"C": [1.4], "surface Ru": [2.13, 2.14]}, "height_over_the_clean_face's_outermost_heavy_atom_ang": 0.6, "binding_energy_eV": {"r²SCAN": 530.52, "RPBE": 530.63, "PBEsol": 530.83}, "shifts": [{"from": "free butanal's O bonded to C", "eV": {"r²SCAN": -2.47, "RPBE": -2.5, "PBEsol": -2.16}, "initial-state_part_in_r²SCAN_eV": 1.79, "final-state_part_in_r²SCAN_eV": -4.26}], "in_r²SCAN": {"bader_charge_without_and_with_the_hole_e": [-1.0, -0.69], "species'_gain_of_bader_electrons_with_the_hole": 0.74, "correction_for_the_hole's_images_already_included_eV": -0.01}}, {"line": "C 1s", "atom": "C2", "which_is": "C in butanal, bonded to H, O and C, and to Ru of the surface", "atoms_like_it_with_itself": 1, "bond_lengths_ang": {"H": [1.1], "O": [1.4], "C": [1.52], "surface Ru": [2.14]}, "height_over_the_clean_face's_outermost_heavy_atom_ang": 0.9, "binding_energy_eV": {"r²SCAN": 284.49, "RPBE": 284.57, "PBEsol": 284.69}, "shifts": [{"from": "free butanal's C bonded to H, O and C", "eV": {"r²SCAN": -3.95, "RPBE": -3.85, "PBEsol": -3.6}, "initial-state_part_in_r²SCAN_eV": 0.06, "final-state_part_in_r²SCAN_eV": -4.01}], "in_r²SCAN": {"bader_charge_without_and_with_the_hole_e": [0.41, -0.51], "species'_gain_of_bader_electrons_with_the_hole": 0.82, "correction_for_the_hole's_images_already_included_eV": -0.01}}, {"line": "C 1s", "atom": "C3", "which_is": "C in butanal, bonded to 2 H and 2 C", "atoms_like_it_with_itself": 1, "bond_lengths_ang": {"H": [1.09, 1.1], "C": [1.52, 1.52]}, "height_over_the_clean_face's_outermost_heavy_atom_ang": 1.9, "binding_energy_eV": {"r²SCAN": 284.23, "RPBE": 284.32, "PBEsol": 284.31}, "shifts": [{"from": "free butanal's C bonded to 2 H and 2 C (the one at 291.14 eV in r²SCAN, 1.50 and 1.52 Å from its heavy neighbours)", "eV": {"r²SCAN": -1.7, "RPBE": -1.74, "PBEsol": -1.57}, "initial-state_part_in_r²SCAN_eV": 0.56, "final-state_part_in_r²SCAN_eV": -2.26}], "in_r²SCAN": {"bader_charge_without_and_with_the_hole_e": [0.05, -1.05], "species'_gain_of_bader_electrons_with_the_hole": 0.55, "correction_for_the_hole's_images_already_included_eV": -0.09}}, {"line": "C 1s", "atom": "C4", "which_is": "C in butanal, bonded to 2 H and 2 C", "atoms_like_it_with_itself": 1, "bond_lengths_ang": {"H": [1.09, 1.14], "C": [1.52, 1.52]}, "height_over_the_clean_face's_outermost_heavy_atom_ang": 1.5, "binding_energy_eV": {"r²SCAN": 284.25, "RPBE": 284.29, "PBEsol": 284.28}, "shifts": [{"from": "free butanal's C bonded to 2 H and 2 C (the one at 290.87 eV in r²SCAN, 1.52 and 1.52 Å from its heavy neighbours)", "eV": {"r²SCAN": -1.41, "RPBE": -1.52, "PBEsol": -1.35}, "initial-state_part_in_r²SCAN_eV": 1.35, "final-state_part_in_r²SCAN_eV": -2.76}], "in_r²SCAN": {"bader_charge_without_and_with_the_hole_e": [0.0, -1.08], "species'_gain_of_bader_electrons_with_the_hole": 0.48, "correction_for_the_hole's_images_already_included_eV": -0.06}}, {"line": "C 1s", "atom": "C5", "which_is": "C in butanal, bonded to 3 H and C", "atoms_like_it_with_itself": 1, "bond_lengths_ang": {"H": [1.09, 1.09, 1.09], "C": [1.52]}, "height_over_the_clean_face's_outermost_heavy_atom_ang": 2.6, "binding_energy_eV": {"r²SCAN": 284.53, "RPBE": 284.61, "PBEsol": 284.51}, "shifts": [{"from": "free butanal's C bonded to 3 H and C", "eV": {"r²SCAN": -1.05, "RPBE": -1.11, "PBEsol": -1.0}, "initial-state_part_in_r²SCAN_eV": 0.76, "final-state_part_in_r²SCAN_eV": -1.81}], "in_r²SCAN": {"bader_charge_without_and_with_the_hole_e": [0.05, -1.09], "species'_gain_of_bader_electrons_with_the_hole": 0.39, "correction_for_the_hole's_images_already_included_eV": -0.22}}, {"line": "Ru 3d5/2", "atom": "Ru6", "which_is": "surface Ru bonded to O and 9 Ru, and to O of the species", "atoms_like_it_with_itself": 2, "bond_lengths_ang": {"O": [2.04], "Ru": "2.52 to 2.87", "species O": [2.13]}, "height_over_the_clean_face's_outermost_heavy_atom_ang": -1.1, "binding_energy_eV": {"r²SCAN": 280.24, "RPBE": 280.23, "PBEsol": 280.23}, "shifts": [{"from": "the substrate's own line", "eV": {"r²SCAN": 0.25, "RPBE": 0.23, "PBEsol": 0.24}, "initial-state_part_in_r²SCAN_eV": 0.28, "final-state_part_in_r²SCAN_eV": -0.03}], "in_r²SCAN": {"bader_charge_without_and_with_the_hole_e": [0.41, 0.07], "correction_for_the_hole's_images_already_included_eV": 0.0}}, {"line": "Ru 3d5/2", "atom": "Ru7", "which_is": "surface Ru bonded to H and 9 Ru", "atoms_like_it_with_itself": 1, "bond_lengths_ang": {"H": [1.93], "Ru": "2.57 to 2.74"}, "height_over_the_clean_face's_outermost_heavy_atom_ang": -1.2, "binding_energy_eV": {"r²SCAN": 279.57, "RPBE": 279.59, "PBEsol": 279.63}, "shifts": [{"from": "the substrate's own line", "eV": {"r²SCAN": -0.43, "RPBE": -0.4, "PBEsol": -0.37}, "initial-state_part_in_r²SCAN_eV": -0.38, "final-state_part_in_r²SCAN_eV": -0.05}], "in_r²SCAN": {"bader_charge_without_and_with_the_hole_e": [0.04, -0.24], "correction_for_the_hole's_images_already_included_eV": 0.0}}, {"line": "Ru 3d5/2", "atom": "Ru8", "which_is": "surface Ru bonded to O and 9 Ru, and to C of the species", "atoms_like_it_with_itself": 1, "bond_lengths_ang": {"O": [2.04], "Ru": "2.62 to 2.82", "species C": [2.14]}, "height_over_the_clean_face's_outermost_heavy_atom_ang": -1.1, "binding_energy_eV": {"r²SCAN": 279.99, "RPBE": 279.99, "PBEsol": 279.99}, "shifts": [{"from": "the substrate's own line", "eV": {"r²SCAN": -0.01, "RPBE": 0.0, "PBEsol": 0.0}, "initial-state_part_in_r²SCAN_eV": -0.02, "final-state_part_in_r²SCAN_eV": 0.01}], "in_r²SCAN": {"bader_charge_without_and_with_the_hole_e": [0.31, -0.03], "correction_for_the_hole's_images_already_included_eV": 0.0}}], "agreement_of_the_functionals": {"shifts_whose_sign_they_agree_on": 7, "shifts_whose_sign_they_disagree_on": 0, "other_shifts_within_0.1_eV_of_zero_in_one_or_more": 1, "their_mean_span": "0.15 eV, or 11% of the shifts' mean size"}, "clean_face's_top_atoms'_binding_energies_in_r²SCAN_eV": ["O bonded to 3 Ru, 0.0 Å deep: 530.12", "Ru bonded to O and 9 Ru, 1.1 Å deep: 280.10", "Ru bonded to 9 Ru, 1.2 Å deep: 279.49", "Ru bonded to 12 Ru, 3.2 Å deep: 280.20"], "structure": {"about": "In Å, with z along the outward normal. The atoms with lines are numbered, and the rest of the species and the slab's nearest atoms follow.", "cell_ang": [[10.788, 0.0, 0.0], [-5.394, 9.343, 0.0], [0.0, 0.0, 21.0]], "atoms": ["O1 0.00 0.00 0.00", "C2 1.23 0.60 0.30", "C3 1.16 1.73 1.31", "C4 0.48 3.03 0.90", "C5 0.51 4.11 1.97", "Ru6 -0.71 1.04 -1.72", "Ru7 0.59 3.45 -1.80", "Ru8 1.91 1.08 -1.67", "H 0.03 5.02 1.62", "H 1.53 4.36 2.26", "H -0.02 3.76 2.86", "H -0.54 2.85 0.58", "H 1.11 3.47 0.06", "H 0.63 1.34 2.19", "H 2.19 1.94 1.62", "H 1.92 -0.17 0.67", "O -2.17 1.92 -0.60", "O 3.40 1.95 -0.58", "Ru 0.55 -1.15 -1.72", "Ru 0.61 1.86 -3.82", "Ru -0.79 4.24 -3.83", "Ru 1.96 4.23 -3.82", "Ru -0.73 -0.43 -3.84", "Ru 1.92 -0.43 -3.82", "Ru -2.14 -1.24 -1.84", "Ru -2.11 1.89 -3.87", "Ru -0.84 5.74 -1.73", "Ru 3.29 -1.23 -1.83", "Ru 2.02 5.73 -1.74", "Ru -2.12 3.54 -1.75", "Ru 3.30 3.54 -1.75", "Ru 3.30 1.89 -3.90", "O 0.59 6.55 -0.60", "Ru 4.72 1.06 -1.74", "Ru -3.54 1.06 -1.74", "O 0.60 -2.85 -0.60"]}, "run_times": ["the ground state of a slab in VASP, in PBEsol and then RPBE and then r²SCAN (81 atoms): 1,519 s on 16 vCPUs (AMD EPYC).", "a core hole of a slab in VASP, in PBEsol and then RPBE and then r²SCAN, 8 runs (81 atoms): 1,455 to 2,484 s each on 16 vCPUs (AMD EPYC, Intel Xeon)."]}